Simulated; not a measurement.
{"formula": "Mg2GeSiN4", "space_group": "Pmn2_1", "property": "point defect", "of": {"defect": "Al on Ge's site"}, "method": {"name": "r²SCAN supercell at one k-point, searched from several starting structures in PBEsol, relaxed in VASP, given its energies by single points in our DFT code, corrected for its size, and set against HSE06's band edges", "program": "VASP 6.6.1 for the supercells' structures, with our DFT code for their energies, our DFT code for the band edges and the permittivity, and pydefect 0.10.1 for the correction", "known_error": "Twenty-four acceptors' levels were 0.26 eV from measured ones on average, and mostly too deep, and localised holes were up to 0.8 eV too deep; formation energies were 0.5 eV off for Schottky and Frenkel pairs, nearly all in halides, and a like calculation of neutral oxygen vacancies was 0.8 eV off. All those tests but the oxygen vacancies' had VASP's energies for the supercells, and not our DFT code's. The cells weren't relaxed again in our DFT code, which would usually change the energies only slightly. A capture's relaxation and emission peak are more sensitive to that."}, "notes": ["Charges from +1 to −1 were calculated, in a supercell of 64 atoms whose images lie 9.8 Å apart. There, at one mean-value k-point, away from Γ, VASP relaxed nine defect structures with PBEsol, and then, with r²SCAN, the best at each charge that the defect held. A relaxation stops, often at its first step in the second functional, once it is predicted to gain under 4 meV more in the first or 8 meV in the second, and that gain is counted. One that runs out of steps may have up to 50 meV left. The size correction (after Kumagai and Oba) uses a static permittivity of 7.2 to 9.1 by axis.", "The remaining notes are on the crystal's structure and ground state.", "The gap in r²SCAN is typically 20 to 30% too narrow, by our tests."], "caution": "Some of these results are doubtful; see the notes after them.", "structure": {"cell": {"a": 6.137, "b": 5.701, "c": 5.083}, "sites": [["Mg", "4b", 0.2497, 0.1688, 0], ["Ge", "2a", 0, 0.3494, 0.4904], ["Si", "2a", 0, 0.657, 0.99], ["N", "2a", 0, 0.377, 0.1261], ["N", "2a", 0, 0.6393, 0.6487], ["N", "4b", 0.2395, 0.8121, 0.0858]], "relaxed_in": "r²SCAN", "starting_structure": "a calculated one from the Alexandria database"}, "values": {"host_band_gap_eV": 3.97, "stable_charges": [0, -1], "further_charges_may_be_stable": true, "transition_levels": [{"charges": "0/-1", "above_valence_band_eV": 1.05, "below_conduction_band_eV": 2.92, "kind": "hole localised at the defect"}], "formation_energy_with_fermi_level_at_valence_band_top_eV": {"0": 1.34, "-1": 2.38}, "formation_energy_with_fermi_level_in_mid_gap_eV": 0.4, "growth_for_these_energies": {"favours_the_defect": "most", "chemical_potentials_from_elements_at_0_K_eV": {"Al": -2.23, "Ge": -0.03}, "in_equilibrium_with": ["the phases into which the crystal would decompose, in its place", "N₂ gas at 1000 K and 1 bar", "solid MgGeN₂ from the Materials Project", "solid AlN from the Materials Project", "solid Mg₃N₂ from the Materials Project"]}, "unpaired_electrons": {"0": 1, "-1": 0}, "capture_of_a_carrier": {"charge_before": 0, "captures": "electron", "zero_phonon_line_eV": 2.92, "relaxation_energy_eV": 0.62, "mean_phonon_energy_meV": 76, "huang_rhys_factor": 8.2, "classical_barrier_to_nonradiative_capture_eV": 2.13, "emission_peak_if_radiative_eV": 2.3, "emission_width_at_300_K_eV": 0.54}}, "ground_state": {"method": "r²SCAN", "program": "our DFT code", "energy_above_hull_meV_per_atom": 55, "magnetic_order": "none"}, "notes_on_the_results": {"notes": ["Aligned by the mean electrostatic potential, HSE06's valence-band top lies 0.70 eV below r²SCAN's, and its conduction-band bottom 0.18 eV above r²SCAN's, whose gap is 3.09 eV with the supercell's settings. Unless it is said below, a deep level stays put while those edges move, so its depth changes by that edge's shift.", "The formation energies and levels are from single points in our DFT code with r²SCAN, at the same k-point, on the structures that VASP relaxed: the perfect cell's and the defect's at charges of +1, 0 and −1, and also as the trapped hole distorts it. The elements' energies are our DFT code's too, as the chemical potentials are. The structures, the spins, the orbitals that decide which states count and the relaxation that follows a capture are VASP's. So are r²SCAN's own gap and band edges above, and the energy by which the perfect crystal traps a carrier, which therefore compares only roughly with the energies here.", "At the level (0/−1) the hole is localised on a single N (one with 1 Al, 2 Mg and 1 Si neighbours). Its energy is taken from the orbital that it empties, in the distorted cell with that orbital filled, since r²SCAN would spread it out, and moves with the valence-band top from r²SCAN to HSE06. It isn't known whether the defect can turn positive, since no starting structure put a second hole into the first one's distortion.", "At a charge of −1, it has 4 N at 1.85 to 1.92 Å, where Ge had 4 N at 1.84 to 1.91 Å. At a charge of 0 the defect has the localised hole. 55% of its orbital is on one N, with 22% in all on two more N nearby. The first N's bond to Si, of 1.70 Å, lengthens by 0.06 Å, its bond to Al, of 1.85 Å, lengthens by 0.07 Å, and its 2 bonds to Mg, of 2.01 Å, lengthen by 0.08 Å.", "These energies put the crystal 55 meV per atom above its competing phases of other formulas, so it is taken as level with them, which narrows the chemical potentials' range or fixes them.", "At a charge of 0 the defect can capture an electron from the conduction-band bottom, which frees 2.92 eV. The atoms then move, by 1.0 amu^½ Å in mass-weighted distance, and give 0.62 eV to phonons, so the emission peaks at 2.30 eV. Of that relaxation, 0.22 eV is the correction for the cell's size, mostly for the ions' polarisation beyond it. The motion and its forces are only those within the cell. By the forces that set off that motion, the phonons' mean energy is 76 meV, and so the Huang–Rhys factor is 8.2. That makes the band 0.51 eV wide at half its height in the cold, and 0.54 eV at 300 K. The two states' parabolas cross 2.1 eV up, which is the classical barrier to capture without light. Any error in HSE06's gap passes into these energies. Stiff modes rule the phonons' mean energy, so the Huang–Rhys factor is a lower bound. In our tests in GaN, this method's emission peaks were 0.15 to 0.9 eV too low.", "By this method a hole also traps itself in the perfect crystal, by perhaps 0.25 eV, so no more than the rest of its depth binds it to the defect.", "N₂ is taken as no richer than at 1000 K and 1 bar, and all else is at 0 K. With the Fermi level less than 1.59 eV below the conduction-band bottom its energy is below zero, so it would form until it had pushed the Fermi level back. No growth is in equilibrium with so unstable a crystal. Its own atoms' chemical potentials are on average 0.05 eV higher than those that are used, and one element's may be many times that, which would shift the formation energies, but not the levels.", "Only the nearest neighbours are listed, so longer bonds may be left out. HSE06 often makes so wide a gap too narrow, by a few tenths of an eV or, in the widest, by over 2 eV, so levels may lie further from one edge or both than is given, and one just inside the true gap may be missed. The edges' error also passes into the formation energies of charged states, and of those with a shallow or localised carrier."]}, "run_times": {"this_property": ["Our DFT code, r²SCAN single point, 6 runs: from 10 s (16 atoms, 54 k-points) to 33 s (64 atoms, 1 k-point, spin-polarised) on 4 vCPUs (Intel Xeon), summing to 1.9 min.", "Our DFT code, HSE06 single point (16 atoms, 36 k-points): 36 s on 16 vCPUs (Intel Xeon).", "Our DFT code, r²SCAN single point with band energies, 2 runs (16 atoms, 108 k-points): 10 s (bands at 4 k-points) and 20 s (bands at 14 k-points) on 4 vCPUs.", "Our DFT code, r²SCAN DFPT Γ-point phonons, permittivity and Born charges with their ground state (16 atoms, 54 k-points, further k-points of its own for the field's response): 78 s on 4 vCPUs (AMD EPYC 9R45).", "pydefect, finite-size charge corrections, 18 runs: 2 to 4 s each on 4 vCPUs (AMD EPYC), summing to 44 s.", "Its runs, timed or not, include those on the perfect crystal, and any on an element, but not those behind its hull of competing phases."]}}